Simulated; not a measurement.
{"formula": "Mg5Au4Zn4", "space_group": "I4/m", "property": "Bader charges", "method": {"name": "r²SCAN, with Bader's analysis of the density", "program": "our DFT code", "known_error": "In our tests on over 100 crystals, our DFT code's and VASP's mean charges of an element differed by 0.01 e in the median, and by about 0.3 e at most, in perchlorates, where our DFT code's match a calculation with all the electrons."}, "notes": ["Sites are numbered by element in the order of the structure's list, and are given only where an element's atoms differ by 0.05 e or more.", "A Bader charge is not an oxidation state: in a salt it's usually smaller, and in an alloy it also counts how the atoms share the space.", "Our own script averages the atoms' charges, and gives any maximum of the density on a bond between two like atoms of a non-metal or metalloid to those atoms.", "Electrons between the atoms, as in an electride, count as an atom's unless the density has a maximum there.", "The values leave out spin–orbit coupling."], "structure": {"cell": {"a": 10.853, "c": 3.939}, "sites": [["Mg", "2a", 0, 0, 0], ["Mg", "8h", 0.2936, 0.3679, 0], ["Au", "8h", 0.0595, 0.2399, 0], ["Zn", "8h", 0.1021, 0.5736, 0]], "relaxed_in": "r²SCAN", "starting_structure": "a calculated one from the Alexandria database"}, "values": {"mean_charges_e": {"Mg": 1.57, "Au": -2.11, "Zn": 0.14}, "charges_of_unlike_sites_e": {"Mg1": 1.52, "Mg2": 1.58}, "mean_basin_volumes_Å3": {"Mg": 6.8, "Au": 34.6, "Zn": 14.9}}, "ground_state": {"method": "r²SCAN", "program": "our DFT code", "energy_above_hull_meV_per_atom": 31, "magnetic_order": "none"}, "run_times": {"this_property": ["Our DFT code, r²SCAN single point with Bader charges (13 atoms, 375 k-points): 13 s on 16 vCPUs (AMD EPYC)."]}}